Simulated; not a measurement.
{"formula": "Ac2Pt3GaSi4", "space_group": "P-4m2", "property": "orbital make-up of the electronic states", "method": {"name": "r²SCAN, with Löwdin's projections of the states", "program": "our DFT code", "known_error": "In our tests on 61 crystals, our DFT code and VASP agreed within 0.05 eV on a centre and 1 point on a share nine times in ten, but another choice of orbitals often changes a share by 10 to 60% of itself, and typically moves a centre by 0.1 eV, or by 0.3 for an early metal's d and 0.7 for a metal's p."}, "notes": ["Our DFT code projects the states on free atoms' orbitals, made orthogonal by Löwdin's method, and our own script averages over energy, so counts and shares are approximate.", "A shell's centre is the mean energy of the middle 80% of its filled states, over all its element's atoms, and its marks are the means around their 10% and 90% points. Its count includes its share of the bonds, so a formally empty shell has one too.", "Energies are from the Fermi level, and states are counted down to −12 eV, or −17 for Ac 6d, Ga 4s, Ga 4p and Si 3p. A shell may have gaps between its marks, so its centre is a mean and needn't be a level. Weight in a distant band can pull a mark far out, and the centre too.", "Densities of states are of both spins, and are converged to about 5%, except beside narrow peaks and in dips. Those at the Fermi level are averaged over about 0.1 eV, so beside a steep edge they take in its tail.", "The rest of the states lies in shells that aren't named, such as most elements' outer s, or in no orbital, as between the atoms. Most metals' empty p shells aren't projected on, so their neighbours' counts and shares take in part of that weight.", "The d shell of Ac is wide enough to take in part of the neighbours' states, so its weight in the filled states and at the Fermi level can be too high.", "The f shell of Ac is empty in the free atom, so its count is mixed in from other states, and its weight in the filled states and at the Fermi level depends much on the projection.", "These states are calculated without spin–orbit coupling, which would split Pt 5d."], "structure": {"cell": {"a": 4.377, "c": 10.084}, "sites": [["Ac", "2g", 0, 0.5, 0.2529], ["Pt", "1a", 0, 0, 0], ["Pt", "2g", 0, 0.5, 0.6154], ["Ga", "1b", 0.5, 0.5, 0], ["Si", "1c", 0.5, 0.5, 0.5], ["Si", "1d", 0, 0, 0.5], ["Si", "2g", 0, 0.5, 0.8653]], "relaxed_in": "r²SCAN", "starting_structure": "a calculated one from the Alexandria database"}, "values": {"filled_shells": {"Ac 6d": {"electrons_per_atom": 2.4, "centre_eV": -3.4, "lower_mark_eV": -9.1, "upper_mark_eV": -0.5}, "Ac 5f": {"electrons_per_atom": 0.5, "centre_eV": -3.59, "lower_mark_eV": -8.4, "upper_mark_eV": -0.5}, "Pt 5d": {"electrons_per_atom": 8.9, "centre_eV": -4.11, "lower_mark_eV": -6.1, "upper_mark_eV": -2.0}, "Ga 4s": {"electrons_per_atom": 1.0, "centre_eV": -6.99, "lower_mark_eV": -10.6, "upper_mark_eV": -1.7}, "Ga 4p": {"electrons_per_atom": 2.1, "centre_eV": -4.56, "lower_mark_eV": -10.7, "upper_mark_eV": -1.1}, "Si 3p": {"electrons_per_atom": 2.7, "centre_eV": -3.79, "lower_mark_eV": -8.2, "upper_mark_eV": -0.8}}, "states_at_the_fermi_level_per_eV_per_atom": 0.32, "mean_states_per_eV_per_atom_in_ranges_from_the_fermi_level": {"−1.5 to 0 eV": 0.48, "−0.3 to 0 eV": 0.37, "0 to 0.3 eV": 0.33, "0 to 1.5 eV": 0.25}, "shares_at_the_fermi_level_percent": {"Si 3p": 34, "Ac 6d": 26, "Pt 5d": 16, "Ac 5f": 6, "Ga 4p": 4, "Ga 4s": 2, "the rest": 13}, "states_at_the_fermi_level_per_eV_per_atom_of_its_element": {"Ac 6d": 0.41, "Ac 5f": 0.1, "Pt 5d": 0.17, "Ga 4s": 0.059, "Ga 4p": 0.13, "Si 3p": 0.27}}, "ground_state": {"method": "r²SCAN", "program": "our DFT code", "energy_above_hull_meV_per_atom": 0, "magnetic_order": "none"}, "notes_on_the_results": {"notes": ["Within 1.5 eV of the Fermi level the density of states, per eV and atom and averaged over about 0.1 eV, is highest (0.65) at −1.30 eV. Within 1.5 eV of the Fermi level it is lowest (0.14) at +1.15 eV."]}, "run_times": {"this_property": ["Our DFT code, r²SCAN single point with density of states (10 atoms, 256 k-points, 1,575-point k-mesh for the density of states): 50 s on 16 vCPUs (Intel Xeon)."]}}